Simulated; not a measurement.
{"film": "amorphous Ga–Zn oxide (Ga:Zn = 2:1)", "defect": "one added H", "method": "Plane-wave PAW DFT in VASP 6.6.1, with the potentials In_d, Ga_d_GW, Zn, O and H, at 450 eV, in a periodic amorphous cell of about 72 metal atoms, made self-consistent at the one k-point (¼, ¼, ¼). Each run begins with a rough one in PBEsol, which in a charged cell gives a BRMIX warning, as it starts from neutral atoms. Every run is a single point at a structure that r²SCAN relaxed in our DFT code, in a cell that a learned potential had quenched. A defect's structure is a minimum from a search about one site. It needn't be the lowest there, nor its charge the stable one. The cell has one defect for about 100 O, and a uniform background cancels any charge. Its O are matched to the perfect film's by the least movement, which also names any vacant site, and a distance from the defect is from the nearest of that site and its H. r²SCAN and LAK are meta-GGAs, and HSE06 is a screened hybrid. A shift is a core electron's binding energy, as XPS sees it, less its element's mean in the perfect cell. An initial-state shift has no hole, and is that of the depth of r²SCAN's 1s level, for the metals too. A shift with the hole comes from the cost in total energy of taking an electron from one atom's O 1s, In 3d, Ga 2p or Zn 2p shell and out of the cell, while the valence electrons relax, without spin, and the atoms and the other core electrons are held. That cost less the 1s level's depth is set against its mean over eight O, or two atoms of that metal, drawn at random from the perfect cell, and the difference is added to the initial-state shift. A defect's cell is aligned with the perfect one on the levels of the half of the atoms that lie furthest from the defect. The atoms described are any hydroxyl's O, the nearest metal to any H on metal and, where electrons are trapped, the nearby metal or pair of metals whose spheres gain most s electrons in r²SCAN. Beside an H, those must also match the metals that hold the electrons in our DFT code. If that leaves no O or no metal, the most changed one is added, which is that within 4 Å whose 1s level the defect moves most, up or down. In, Ga and Zn count as bonded to O within 2.65, 2.35 and 2.5 Å, and to H within 2.45, 2.2 and 2.25, and H to O within 1.3.", "film's_making": "The film is modelled by 8 cubic, periodic and stoichiometric cells of 168 atoms, with no surface and no hydrogen of their own. A learned potential cooled each from a melt, at 10 K/ps from 1,900 to 700 K, at no pressure. r²SCAN relaxed the cells to zero pressure, though a cube keeps a shear stress of about 1 GPa, and aged them: it put a vacancy (neutral, and +2) or a proton at each O, or a hydride beside each metal atom, relaxed, undid that and relaxed again, and kept any form that was over 0.04 eV lower with no O–O or metal–metal bond. A wider search can still find lower ones. A sputtered or ALD film isn't made so, and its structure may differ.", "known_errors": "An initial-state shift can have the wrong sign beside a defect: in our first 450 or so defects, r²SCAN's hole added 0.4 to 1.0 eV at a hydroxyl, and took 0.3 to 1.0 eV from a metal with trapped electrons, 0.2 ± 0.1 from a hydride's metal and 0.1 ± 0.2 from an O beside a vacancy. Beside a charged defect that was alone, with no free carriers, the shifts would be roughly 0.2 eV higher for each positive charge and lower for each negative one, which can be 100% of them, and that isn't added. The few drawn atoms leave the zero of the shifts with a hole unsure by about 0.04 eV, or 8% of a shift of 0.5 eV. In five defects' cells, a cutoff of 600 eV or four k-points moved r²SCAN's shifts by at most 0.01 eV, or 2% of their mean size. Between gases, such shifts were within about 5% of those of PySCF with all electrons, though each metal had only two or three gases. No larger cell was tried, and no second code has repeated a film.", "lab_check": "Against hydroxyls' measured O 1s shifts in eight crystalline hydroxides and oxyhydroxides, r²SCAN's were 14% (0.16 eV) off on average, mostly too small, which passes our bar of 25%. LAK's and HSE06's were 12% off. In amorphous InGaZnO₄, ZnGa₂O₄ and ZnAl₂O₄, seven separations of O 1s from a metal's line, less the same in that metal's own oxide, were 92% (0.23 eV) off in r²SCAN, which misses that bar, though the sources themselves scatter by 0.1 to 0.3 eV. The shifts of metal–metal bonds in GaSe and InSe had the right sign and were 33% too small, but are too few for a test. No shift at a vacancy or a hydride was checked.", "series": "XPS shifts: added H atoms in amorphous Ga–Zn oxide (Ga:Zn = 2:1)", "cell": {"name": "cell 5, site 152", "atoms_with_no_defect": "Ga48 Zn24 O96", "side_Å": 12.79, "film's_density_g/cm³": 5.08}, "charge": "−1", "hydrogen_is": "H on metal", "atoms_within_4_Å_of_the_defect_or_described_below,_by_their_numbers_in_this_cell,_xyz_in_Å": "H 168: 0.00 0.00 0.00; Ga 30: -0.11 -0.48 1.46; O 122: -1.86 -1.41 1.54; O 152: 0.04 2.69 0.98; O 101: 1.31 -1.46 2.17; O 113: -0.47 0.76 2.80; O 141: 0.61 -2.86 -0.35; O 115: -1.76 -0.07 -2.76; Ga 10: 0.85 1.98 2.47; Zn 69: -1.25 -3.04 0.23; O 124: 2.40 1.14 2.00; Ga 12: 0.73 3.20 -0.61; O 86: 0.01 2.57 -2.20; Ga 37: 0.21 -2.66 -2.13; O 165: -2.97 1.51 0.93; Zn 58: -1.81 1.85 -2.37; Ga 45: -3.36 -0.30 1.07; O 161: 3.55 0.03 0.00; Ga 40: 3.05 -0.77 1.72; O 139: 0.86 -1.32 -3.25; O 140: -1.65 -2.92 -1.69; O 81: 2.48 2.80 -0.55; Zn 48: -1.81 3.05 1.41; Zn 66: -2.92 -1.46 -2.07; Ga 32: 3.44 1.75 0.56", "about_this_form": ["This form came from a search for H on metal, which usually isn't the lowest at this charge: in r²SCAN a hydroxyl beside a metal–metal bond is often lower.", "The film doesn't go back once this defect is undone, so its changes include a lasting rearrangement."], "atoms": [{"line": "O 1s of atom 122", "is": "the most changed O within 4 Å", "neighbours_(and_how_many_O_each_metal_has)": "Ga at 1.92 Å (4 O), Ga at 1.98 Å (3 O), Ga at 2.03 Å (5 O), Zn at 2.18 Å (4 O)", "from_the_defect_Å": 2.8, "in_the_perfect_film": "Ga at 1.84 Å (4 O), Ga at 1.87 Å (4 O), Zn at 1.93 Å (4 O)", "moved_from_there_Å": 0.29, "initial-state_shift_in_r²SCAN_eV": 0.94, "of_which_the_change_from_the_perfect_film_eV": 0.8, "shift_with_the_hole_eV": {"r²SCAN": 0.73, "LAK": 0.73, "HSE06": 0.76}}, {"line": "Ga 2p of atom 30", "is": "the nearest metal to an H on metal", "neighbours": "O at 1.86, 1.87 and 1.98 Å; H at 1.54 Å; nearest metal Ga at 2.83 Å", "from_the_defect_Å": 1.54, "in_the_perfect_film": "O at 1.84, 1.88, 1.92, 1.98 and 2.05 Å; nearest metal Ga at 2.71 Å", "moved_from_there_Å": 2.17, "initial-state_shift_in_r²SCAN_eV": 0.09, "of_which_the_change_from_the_perfect_film_eV": 0.26, "shift_with_the_hole_eV": {"r²SCAN": -0.01, "LAK": 0.02, "HSE06": -0.04}}], "other_atoms_within_4_Å": {"columns": "the atom (and its neighbours), its distance from the defect in Å, its initial-state shift in r²SCAN, and the change in that from the perfect film, in eV", "rows": ["O 152 (Ga2Zn) 2.87 -0.33 -0.35", "O 101 (Ga2Zn) 2.93 -0.15 0.30", "O 113 (Ga2Zn) 2.94 -0.30 0.02", "O 141 (GaZn2) 2.95 -0.65 0.17", "O 115 (GaZn2) 3.27 -0.47 -0.04", "Ga 10 (4 O) 3.28 -0.30 -0.01", "Zn 69 (4 O) 3.29 0.79 0.67", "O 124 (Ga3) 3.32 -0.28 0.41", "Ga 12 (4 O) 3.33 -0.44 -0.14", "O 86 (Ga2Zn) 3.38 0.32 -0.02", "Ga 37 (4 O) 3.41 -0.07 0.26", "O 165 (Ga2Zn, was Ga2Zn2) 3.46 0.03 -0.30", "Zn 58 (4 O) 3.51 -0.07 -0.07", "Ga 45 (4 O) 3.54 0.24 -0.02", "O 161 (Ga3) 3.55 -0.24 -0.53", "Ga 40 (5 O) 3.58 -0.25 0.24", "O 139 (Ga3) 3.61 0.50 0.11", "O 140 (GaZn3) 3.76 0.03 0.20", "O 81 (Ga2Zn) 3.78 -0.20 -0.21", "Zn 48 (4 O) 3.82 -0.25 -0.16", "Zn 66 (4 O) 3.86 -0.34 0.00", "Ga 32 (4 O) 3.90 -0.32 -0.39"]}, "initial-state_shifts_in_r²SCAN_of_the_cell's_96_O": {"mean_change_from_the_perfect_film_of_the_13_within_4_Å_eV": 0.04, "greatest_eV": {"here": 0.95, "at_the_same_sites_in_the_perfect_film": 0.9}, "number_over_+0.8_eV": {"here": 2, "at_the_same_sites_in_the_perfect_film": 1}}, "rough_addition_to_the_shifts_beside_the_defect_if_it_were_alone,_with_no_background_or_free_carriers,_as_a_point_charge_in_the_film's_calculated_static_permittivity_eV": -0.25, "mean_seconds_for_one_hole_on_16_vCPUs,_with_the_last_two_starting_from_r²SCAN's_orbitals": {"the start in PBEsol": 328, "r²SCAN": 440, "LAK": 417, "HSE06": 3860}, "run_times": ["r²SCAN ground state, with core levels and field gradients, in VASP, 2 runs (168 to 169 atoms): 448 to 681 s each on 16 vCPUs (AMD EPYC).", "single points with a core hole in r²SCAN, then LAK, then HSE06, in VASP, 2 runs (169 atoms): 4,958 to 5,138 s each on 16 vCPUs (AMD EPYC).", "LAK ground state, with core levels and field gradients, in VASP (169 atoms): 549 s on 16 vCPUs (Intel Xeon).", "HSE06 ground state, with core levels and field gradients, in VASP (169 atoms): 3,344 s on 16 vCPUs (Intel Xeon)."]}